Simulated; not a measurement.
{"formula": "BaTa6O16", "space_group": "Amm2", "property": "point defect", "of": {"defect": "Ba vacancy"}, "method": {"name": "r²SCAN supercell at one k-point, searched from several starting structures in PBEsol, corrected for its size, and set against HSE06's band edges", "program": "VASP 6.6.1, with our DFT code for the band edges and the permittivity, and pydefect 0.10.1 for the correction", "known_error": "This sort of defect wasn't checked systematically, but donors' levels deeper than 0.1 eV were 0.4 eV from measured ones on average, and anion vacancies' 0.6 eV, and localised holes were up to 0.8 eV too deep; formation energies were 0.5 eV off for Schottky and Frenkel pairs, nearly all in halides, and a like calculation of neutral oxygen vacancies was 0.8 eV off."}, "notes": ["Charges from +2 to −2 were calculated, in a supercell of 69 atoms whose images lie 9.9 Å apart. There, at one mean-value k-point, away from Γ, VASP relaxed 32 defect structures with PBEsol, and then, with r²SCAN, the best at each charge that the defect held. A relaxation stops, often at its first step in the second functional, once it is predicted to gain under 4 meV more in the first or 8 meV in the second, and that gain is counted. One that runs out of steps may have up to 50 meV left. The size correction (after Kumagai and Oba) uses a static permittivity taken as 49 to over 200 by axis. In our DFT code's perturbation theory with r²SCAN a polar vibration is imaginary, at 55i cm⁻¹, so the crystal has no static permittivity of its own, and that vibration is taken as real and very soft.", "At a charge of 0 or above, the vacancy's holes can bond the anions around it in many ways. So further starting structures brought those anions together, or moved one towards the empty site. The most promising new structures, if any, were also relaxed in r²SCAN, and count where it finds them clearly lower. A still lower one isn't ruled out.", "Only the nearest neighbours are listed, so longer bonds may be left out. In such a compound of Ta, HSE06's gap may be too wide as well as too narrow, and the levels' depths err with it. The edges' error also passes into the formation energies of charged states, and of those with a shallow or localised carrier.", "The remaining notes are on the crystal's structure and ground state.", "The gap in r²SCAN is typically 20 to 30% too narrow, by our tests."], "caution": "Some of these results are doubtful; see the notes after them.", "structure": {"cell": {"a": 3.882, "b": 10.283, "c": 15.124}, "sites": [["Ba", "2a", 0, 0, -0.0001], ["Ta", "2b", 0.5, 0, 0.1943], ["Ta", "2b", 0.5, 0, 0.4074], ["Ta", "4e", 0.5, 0.1852, 0.5848], ["Ta", "4e", 0.5, 0.1858, 0.8334], ["O", "2a", 0, 0, 0.1856], ["O", "2a", 0, 0, 0.4032], ["O", "2b", 0.5, 0, 0.5427], ["O", "2b", 0.5, 0, 0.8777], ["O", "4d", 0, 0.1763, 0.8515], ["O", "4d", 0, 0.1908, 0.5812], ["O", "4e", 0.5, 0.1225, 0.2944], ["O", "4e", 0.5, 0.1269, 0.0951], ["O", "4e", 0.5, 0.1504, 0.7112], ["O", "4e", 0.5, 0.1983, 0.4473]], "relaxed_in": "r²SCAN", "starting_structure": "a calculated one from the Materials Project"}, "values": {"host_band_gap_eV": 3.7, "stable_charges": null, "transition_levels": [{"charges": "0/-1", "above_valence_band_eV": null, "below_conduction_band_eV": null}, {"charges": "-1/-2", "above_valence_band_eV": 0.36, "below_conduction_band_eV": 3.33, "kind": "hole localised at the defect"}], "formation_energy_with_fermi_level_at_valence_band_top_eV": {"+2": 2.73, "+1": 2.82, "0": null, "-1": 3.05, "-2": 3.41}, "formation_energy_with_fermi_level_in_mid_gap_eV": -0.29, "growth_for_these_energies": {"favours_the_defect": "most", "chemical_potentials_from_elements_at_0_K_eV": {"Ba": -6.82}, "in_equilibrium_with": ["the phases into which the crystal would decompose, in its place", "O₂ gas at 1000 K and 1 bar", "solid Ta₂O₅ (structure by analogy)", "solid BaTa₂O₆ (structure by analogy)"]}, "opposite_growth": {"chemical_potentials_from_elements_at_0_K_eV": {"Ba": -3.87}, "in_equilibrium_with": ["the phases into which the crystal would decompose, in its place", "solid Ta₂O₅ (structure by analogy)", "solid BaTa₂O₆ (structure by analogy)", "solid Ba₂Ta₁₅O₃₂ from the Materials Project"], "adds_to_formation_energy_eV": 2.95}, "unpaired_electrons": {"-1": 1, "-2": 0}, "capture_of_a_carrier": {"charge_before": -1, "captures": "electron", "zero_phonon_line_eV": 3.33, "relaxation_energy_eV": 1.22, "mean_phonon_energy_meV": 58, "huang_rhys_factor": 21.2, "classical_barrier_to_nonradiative_capture_eV": 0.91, "emission_peak_if_radiative_eV": 2.11, "emission_width_at_300_K_eV": 0.7}}, "ground_state": {"method": "r²SCAN", "program": "our DFT code", "energy_above_hull_meV_per_atom": 7, "magnetic_order": "none"}, "notes_on_the_results": {"notes": ["By its imaginary polar vibration the perfect crystal would distort at 0 K, and these numbers are for the undistorted form.", "Aligned by the mean electrostatic potential, HSE06's valence-band top lies 0.71 eV below r²SCAN's, and its conduction-band bottom 0.26 eV above r²SCAN's, whose gap is 2.73 eV with the supercell's settings. These values leave out spin–orbit coupling, which narrows the ground state's gap by 0.02 eV. Unless it is said below, a deep level stays put while those edges move, so its depth changes by that edge's shift.", "The level (0/−1) isn't given: a further hole may well be held like the one before it, but this method can't show how deeply. At the level (−1/−2) the hole is localised on a single O (one with 1 Ba and 2 Ta neighbours). Its energy is taken from the orbital that it empties, in the distorted cell with that orbital filled, since r²SCAN would spread it out, and moves with the valence-band top from r²SCAN to HSE06.", "At a charge of −2, its 9 nearest O (at first 2.68 to 2.89 Å away) move about 0.05 Å outwards. At a charge of +1, with one unpaired electron and 80% of the atoms' spin on two O, one O atom nearby moves 1.3 Å towards the site, and then has 1 O at 1.35 Å. At a charge of +2, one O atom nearby moves 1.4 Å towards the site, and then has 2 O at 1.46 Å. At a charge of −1 the defect has the localised hole. 68% of its orbital is on one O, with 6% on another O nearby. The first O's 2 bonds to Ta, of 1.95 Å, lengthen by 0.11 Å, and its bond to Ba, of 3.42 Å, shortens by 0.02 Å. The O moves 0.20 Å out of the plane of those three.", "At a charge of 0 it or the atoms near it can rearrange, but the best such structure that was found misses being stable by 0.20 eV where it comes nearest: one O atom nearby moves 1.2 Å towards the site, and then has 1 O at 1.51 Å.", "These energies put the crystal 7 meV per atom above its competing phases of other formulas, which is within the functional's error, so it is taken as level with them, which narrows the chemical potentials' range or fixes them.", "At a charge of −1 the defect can capture an electron from the conduction-band bottom, which frees 3.33 eV. The atoms then move, by 3.7 amu^½ Å in mass-weighted distance, and give 1.22 eV to phonons, so the emission peaks at 2.11 eV. Of that relaxation, 0.38 eV is the correction for the cell's size, mostly for the ions' polarisation beyond it. The motion and its forces are only those within the cell. By the forces that set off that motion, the phonons' mean energy is 58 meV, and so the Huang–Rhys factor is 21. That makes the band 0.62 eV wide at half its height in the cold, and 0.70 eV at 300 K. The two states' parabolas cross 0.91 eV up, which is the classical barrier to capture without light. Any error in HSE06's gap passes into these energies. Stiff modes rule the phonons' mean energy, so the Huang–Rhys factor is a lower bound. In our tests in GaN, this method's emission peaks were 0.15 to 0.9 eV too low.", "These further numbers aren't settled. By r²SCAN's own states, at +2, +1, 0 and −2, without the trapped one, (+1/−2) lies 0.20 eV above the valence-band top.", "Whether the perfect crystal traps a hole as deeply isn't known. Whether a charge more positive than 0 is stable isn't known, since that turns on an energy that this method can't give.", "These numbers aren't settled, and are only for information. The charges that came out stable are +2, +1, −1 and −2. With the Fermi level at the valence-band top, the formation energy came out at 3.04 eV or less at a charge of 0. A bound isn't a run's energy, but that of the next charge with a weakly bound carrier added. Counted from the valence-band top, the runs put the level (+2/+1) at 0.10 eV and the level (+1/−1) at 0.11 eV.", "O₂ is taken as no richer than at 1000 K and 1 bar, and all else is at 0 K. With the Fermi level less than 1.99 eV below the conduction-band bottom its energy is below zero, so it would form until it had pushed the Fermi level back."]}, "run_times": {"this_property": ["Our DFT code, r²SCAN single point (23 atoms, 40 k-points): 15 s on 4 vCPUs (AMD EPYC).", "Our DFT code, HSE06 single point with band energies (23 atoms, 54 k-points, bands at 3 k-points): 2.7 min on 16 vCPUs (AMD EPYC).", "Our DFT code, r²SCAN single point with band energies (23 atoms, 64 k-points, bands at 4 k-points): 16 s on 4 vCPUs (AMD EPYC).", "Our DFT code, r²SCAN DFPT Γ-point phonons, permittivity and Born charges with their ground state (23 atoms, 40 k-points, further k-points of its own for the field's response): 78 s on 16 vCPUs (AMD EPYC).", "pydefect, finite-size charge corrections, 35 runs: 2 to 6 s each on 4 vCPUs, summing to 1.8 min.", "Its runs, timed or not, include those on the perfect crystal, and any on an element, but not those behind its hull of competing phases."]}}